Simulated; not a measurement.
{"material": "amorphous Ge₄₀Te₃₄Se₂₆", "family": "selector and phase-change alloys", "design": {"base": "Te", "second": "Se", "second_percent": 26, "third": "Ge", "third_percent": 40, "fourth": null, "fourth_percent": 0}, "nominal_atomic_percent": {"Ge": 40.0, "Se": 26.0, "Te": 34.0}, "method": "One cell of this glass, which learned potentials quenched from the melt and DFT then relaxed. One cell's values scatter about the glass's. The melts were cooled under a load, which was chosen to bring six trial glasses near their measured densities. So fast a quench leaves more disorder than a real glass has, and the composition may really crystallise or unmix. VASP then calculated the cells in r²SCAN+rVV10 at one k-point, without spin. A cell counts as relaxed if no force is over 0.15 eV/Å. A learned potential proposes how the ions follow a strain or a field, and directions in which it slides are pinned. That can leave one cell's modulus a fifth too high. The moduli are Voigt's averages, an upper bound. Neighbours are counted within 0.4 Å of the sum of their covalent radii but not across four-membered rings, and their means are over the atoms. The mean bond length averages each kind of bond's median. The formation energy is from the elements' crystals and molecules, whose runs had their own cutoff and k-meshes, with no correction. The electrons' responses are plain r²SCAN's. The spectrum is of independent electrons on a finer mesh, with the empty bands raised by HSE06's shift. Tauc's line is fitted where α is 100,000 to 400,000 per cm. The index is at 1550 nm, from that spectrum alone. The index leaves out the defects' absorption, below the Tauc gap or under 0.25 eV in r²SCAN. A nearly gapless cell's index can be a fifth from the others'.", "check_against_measurements": {"summary": "Against measurements on chalcogenide films and glasses, this method's mean error, and its root-mean-square error in a change, were: density 3% low and 4% (32 cases, and 1 with no value); Young's modulus 14% low and 20% (32 cases); index 7% high and 11% (18 cases); dielectric constant κ 4% high and 24% (8 cases, and 2 with no value); Tauc gap 22% low and 29% (27 cases). Over amorphous materials of all sorts, they were 1% high and 2% for 50 bond lengths, and 1% high and 13% for 53 coordination numbers. Between like materials the Tauc gap did no better than predicting no change. There were too few cases to judge dielectric constant κ. No formation energy or thermal conductivity was compared.", "properties": {"density": {"bar": "met", "least_change_taken_as_resolved": "10%"}, "Young's modulus": {"bar": "missed, with an error in a change of 20%, against a bar of 13% and 44% for predicting no change", "least_change_taken_as_resolved": "22%"}, "refractive index": {"bar": "missed, with an error in a change of 11%, against a bar of 3.5% and 22% for predicting no change", "least_change_taken_as_resolved": "13%"}, "mean bond length": {"bar": "missed, with an error in a change of 2.7% among films, against a bar of 2% and 22% for predicting no change", "least_change_taken_as_resolved": "4%"}, "mean coordination number": {"bar": "missed, with an error in a change of 13% (15% among films), against a bar of 10% and 69% for predicting no change", "least_change_taken_as_resolved": "17%"}}, "failed": {"Tauc gap, between like materials": "an error in a change of 29%, against a bar of 9% and 24% for predicting no change"}}, "atoms_in_the_cell": {"Ge": 40, "Se": 26, "Te": 34}, "density_g_per_cm3": 4.98, "youngs_modulus_gpa": 20.643, "mean_coordination": 2.82, "mean_bond_length_angstrom": 2.589, "formation_energy_ev_per_atom": -0.033, "bulk_modulus_gpa": 18.302, "shear_modulus_gpa": 7.867, "failures": [], "structure_from_the_learned_potential": {"cubic_cell_side_angstrom": 14.574, "positions_angstrom": {"Ge": [[13.612, 1.093, 9.128], [4.47, 13.89, 10.261], [1.55, 4.703, 3.149], [10.654, 3.814, 3.862], [0.194, 2.634, 13.622], [7.24, 0.044, 1.832], [4.812, 14.044, 13.777], [10.175, 14.543, 7.094], [13.168, 11.814, 3.461], [3.586, 8.276, 1.513], [0.696, 3.431, 10.029], [1.866, 0.999, 0.576], [13.726, 1.855, 2.669], [1.609, 7.19, 10.1], [1.493, 5.502, 7.021], [4.47, 8.242, 11.829], [14.41, 8.662, 2.569], [12.804, 6.417, 5.82], [4.675, 7.531, 7.723], [4.317, 7.251, 3.927], [9.199, 3.553, 10.022], [0.616, 11.291, 9.187], [13.628, 12.317, 5.967], [2.16, 0.216, 10.348], [8.136, 13.666, 3.919], [11.859, 10.4, 12.21], [7.285, 0.872, 11.824], [10.812, 11.261, 8.816], [9.719, 12.33, 0.917], [7.11, 7.23, 2.04], [9.861, 9.228, 0.044], [4.251, 6.069, 0.41], [12.086, 4.259, 12.055], [1.462, 9.698, 5.393], [4.87, 0.476, 4.242], [6.866, 5.461, 11.807], [0.638, 10.229, 13.797], [6.263, 14.564, 7.439], [10.983, 3.152, 0.522], [7.517, 9.882, 9.402]], "Se": [[5.624, 1.641, 13.591], [2.209, 2.245, 11.597], [11.209, 4.864, 9.934], [4.706, 1.575, 6.284], [8.829, 0.908, 5.357], [5.538, 12.659, 11.987], [5.859, 9.185, 1.619], [2.576, 4.957, 9.113], [8.554, 3.055, 12.247], [1.038, 7.106, 3.876], [5.592, 13.002, 1.2], [3.534, 8.845, 9.693], [11.599, 1.578, 3.612], [8.202, 10.915, 14.353], [9.428, 12.288, 7.174], [6.619, 6.46, 4.223], [13.034, 10.807, 7.851], [9.953, 9.109, 8.958], [12.148, 5.624, 3.6], [6.596, 5.535, 0.439], [9.15, 3.896, 2.084], [6.969, 8.315, 7.658], [6.139, 1.901, 2.78], [2.473, 13.695, 13.733], [10.855, 5.245, 13.799], [3.072, 4.184, 1.254]], "Te": [[4.132, 9.324, 5.644], [12.385, 9.289, 4.059], [1.197, 10.902, 2.748], [3.452, 5.049, 5.314], [10.31, 6.475, 6.858], [14.055, 14.398, 1.123], [14.16, 9.509, 11.336], [10.89, 12.539, 11.068], [4.763, 12.384, 8.256], [11.968, 10.995, 0.3], [3.322, 9.813, 13.582], [12.493, 1.727, 12.457], [13.693, 4.016, 1.246], [2.543, 14.344, 3.192], [14.573, 5.097, 12.252], [0.521, 7.833, 7.674], [13.983, 4.034, 6.588], [1.574, 1.162, 7.986], [7.062, 8.391, 11.856], [12.786, 0.175, 6.627], [3.91, 5.705, 12.308], [9.266, 0.222, 0.214], [5.576, 1.623, 9.744], [9.729, 0.995, 9.45], [1.133, 1.883, 4.446], [1.59, 12.304, 6.577], [14.079, 7.93, 0.134], [10.393, 8.271, 12.27], [7.223, 4.889, 9.087], [9.85, 11.809, 3.513], [5.93, 12.701, 4.811], [9.662, 7.688, 2.075], [14.46, 13.481, 10.701], [9.459, 3.967, 6.176]]}}, "structure_relaxed_by_dft": {"cubic_cell_side_angstrom": 14.581, "positions_angstrom": {"Ge": [[13.47, 1.067, 9.418], [4.408, 13.904, 10.303], [1.697, 4.608, 3.079], [10.636, 3.493, 3.846], [0.159, 2.797, 13.617], [7.285, 0.051, 1.862], [4.899, 14.009, 13.775], [10.156, 14.492, 7.169], [13.199, 11.836, 3.442], [3.628, 8.33, 1.507], [0.648, 3.418, 10.034], [2.027, 0.942, 0.617], [13.787, 1.702, 2.671], [1.554, 7.077, 10.126], [1.601, 5.358, 6.996], [4.434, 8.45, 11.691], [14.551, 8.658, 2.553], [13.178, 6.28, 5.622], [4.361, 7.585, 7.693], [4.316, 7.293, 3.913], [9.127, 3.605, 9.857], [0.556, 11.31, 9.295], [13.495, 12.348, 5.998], [2.072, 0.128, 10.728], [8.244, 13.7, 3.93], [11.653, 10.292, 12.148], [7.242, 0.981, 11.734], [10.768, 11.218, 8.821], [9.958, 12.404, 0.804], [7.131, 7.297, 2.087], [9.899, 9.175, 0.157], [4.367, 6.182, 0.319], [12.007, 4.327, 12.082], [1.414, 9.822, 5.389], [4.905, 0.45, 4.249], [7.136, 5.89, 11.722], [0.569, 10.286, 13.592], [6.168, 14.557, 7.422], [10.854, 3.046, 0.551], [7.504, 10.042, 9.409]], "Se": [[5.539, 1.647, 13.534], [2.046, 2.304, 11.865], [11.253, 4.849, 9.929], [4.527, 1.504, 6.286], [8.805, 0.922, 5.455], [5.646, 12.688, 11.936], [5.89, 9.25, 1.621], [2.614, 4.896, 9.158], [8.417, 3.166, 12.137], [1.171, 7.019, 3.754], [5.643, 12.996, 1.232], [3.305, 8.929, 9.61], [11.625, 1.301, 3.535], [8.361, 10.957, 14.351], [9.461, 12.205, 7.105], [6.619, 6.489, 4.253], [12.993, 10.777, 7.912], [9.89, 9.084, 9.112], [12.232, 5.279, 3.414], [6.699, 5.594, 0.474], [9.075, 3.819, 2.147], [6.753, 8.162, 7.944], [6.217, 1.911, 2.869], [2.569, 13.585, 13.762], [10.686, 5.172, 13.854], [3.025, 4.332, 1.004]], "Te": [[4.122, 9.438, 5.626], [12.483, 9.282, 4.029], [1.277, 10.918, 2.723], [3.612, 5.021, 5.298], [10.6, 6.483, 6.432], [14.121, 14.43, 0.91], [13.982, 9.401, 11.246], [10.741, 12.552, 11.043], [4.608, 12.39, 8.269], [12.134, 10.794, 0.237], [3.24, 9.956, 13.454], [12.479, 1.795, 12.515], [13.659, 4.083, 1.468], [2.693, 14.201, 3.064], [14.462, 5.24, 12.361], [0.53, 7.657, 7.63], [14.107, 3.847, 6.545], [1.51, 1.189, 8.366], [7.014, 8.768, 11.852], [12.76, 0.18, 6.841], [4.209, 5.853, 12.196], [9.122, 0.254, 0.048], [5.435, 1.658, 9.689], [9.694, 0.888, 9.522], [1.119, 1.529, 4.489], [1.471, 12.357, 6.609], [13.986, 8.02, 0.107], [10.323, 8.013, 12.436], [7.439, 5.633, 8.942], [9.999, 11.917, 3.446], [6.051, 12.708, 4.884], [9.648, 7.875, 2.347], [14.325, 13.441, 10.977], [9.724, 3.898, 6.234]]}}, "run_times": ["melt and quench on a learned NEP in LAMMPS, and an anneal on PET-MAD-S 1.6, 6 runs (100 atoms): 879 to 1,150 s each on 4 vCPUs (AMD EPYC).", "r²SCAN+rVV10 relaxation in VASP, 6 runs (100 atoms): 354 to 1,059 s each on 16 vCPUs (AMD EPYC, Intel Xeon).", "r²SCAN response to a field in VASP, 4 runs (100 atoms): 2,340 to 4,034 s each on 16 vCPUs (AMD EPYC, Intel Xeon).", "r²SCAN+rVV10 elastic constants in VASP, 6 runs (100 atoms): 567 to 1,640 s each on 16 vCPUs (AMD EPYC, Intel Xeon).", "HSE06 levels in VASP, 4 runs (100 atoms): 179 to 233 s each on 16 vCPUs (AMD EPYC, Intel Xeon).", "r²SCAN optical spectrum in VASP, 4 runs (100 atoms): 363 to 983 s each on 16 vCPUs (AMD EPYC, Intel Xeon).", "r²SCAN+rVV10 force constants in VASP, 3 runs (100 atoms): 611 to 758 s each on 16 vCPUs (AMD EPYC, Intel Xeon)."]}